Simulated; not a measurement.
{"series": "X–H + H on an anion → bare X + H₂, in a cell of charge +1 (X is the site's own atom), at the dangling bond that H112 leaves in a stack of SiO₂ on relaxed Si₀.₇₅Ge₀.₂₅(001), and in stacks of the same bonding, by the channel's share of Ge", "what_changes": "the channel's share of Ge", "about": "These values are gathered from the members' own records, and the series may have further members that aren't given here. A pair of members is compared in the methods that have both. The methods disagree on it if two put it in opposite orders, each by more than any stated margin, and it's otherwise too close to tell if one is within that margin. Signs are counted likewise. A percentage is null where the mean size is within the margin. Agreement between methods doesn't show that they're right.", "quantities": [{"quantity": "the barrier from the start, in eV", "methods_and_checks": [{"for": ["25%: a dangling bond on Ge, backed by three Si, with Si₀.₇₅Ge₀.₂₅"], "about": "Plane-wave PAW DFT, with waves that fade out about a cutoff of 510 eV and end at 561, the one k-point (¼, ¼, ¼) and 0.01 eV of Gaussian smearing. A learned potential proposed each route, and r²SCAN and HSE06 each relaxed its ends and its elastic band, unless a member's note says otherwise. The other hybrids are single points on HSE06's path, and the other functionals on r²SCAN's. Each member has its own lowest route, so the partner atoms can differ, as well as what the series changes. A route has a start and an end. Each is this route's own local minimum, with the reactants or the products side by side, and their lowest form can lie well under it. A site alone was relaxed once from the clean stack's structure, with no search for lower forms. Against 10 measured activation energies of H₂'s reaction with dangling bonds and of the H's loss, with zero-point terms, HSE06 was 0.35 eV off on average (16% of their size). That missed our marks, but beat predicting no change between like cases. The others' mean misses were: HISS 0.36 eV (17%), r²SCAN 0.39 eV (18%). At the Si and Ge of a channel, its barriers counted from H₂ in the gas were on average 0.33 eV too low (21%), and its energies to free an H atom 0.48 eV too high (18%). Some of the measured barriers count from H₂ dissolved in the oxide, which could move that first error by 0.1 eV (6%) either way. Those are all in Si, SiGe, SiC or SiO₂, and no other material's, passivant's or step's energy was checked. On SiO₂ on relaxed Si₀.₇₅Ge₀.₂₅(001): The alloy's order has two planes of pure Si and two of half Ge in turn, which a trend with depth will follow."}, {"for": ["50%: a dangling bond on Ge, backed by two Si and one Ge, with Si₀.₅Ge₀.₅"], "about": "Plane-wave PAW DFT, with waves that fade out about a cutoff of 510 eV and end at 561, the one k-point (¼, ¼, ¼) and 0.01 eV of Gaussian smearing. A learned potential proposed each route, and r²SCAN and HSE06 each relaxed its ends and its elastic band, unless a member's note says otherwise. The other hybrids are single points on HSE06's path, and the other functionals on r²SCAN's. Each member has its own lowest route, so the partner atoms can differ, as well as what the series changes. A route has a start and an end. Each is this route's own local minimum, with the reactants or the products side by side, and their lowest form can lie well under it. A site alone was relaxed once from the clean stack's structure, with no search for lower forms. Against 10 measured activation energies of H₂'s reaction with dangling bonds and of the H's loss, with zero-point terms, HSE06 was 0.35 eV off on average (16% of their size). That missed our marks, but beat predicting no change between like cases. The others' mean misses were: HISS 0.36 eV (17%), r²SCAN 0.39 eV (18%). At the Si and Ge of a channel, its barriers counted from H₂ in the gas were on average 0.33 eV too low (21%), and its energies to free an H atom 0.48 eV too high (18%). Some of the measured barriers count from H₂ dissolved in the oxide, which could move that first error by 0.1 eV (6%) either way. Those are all in Si, SiGe, SiC or SiO₂, and no other material's, passivant's or step's energy was checked. For SiO₂ on relaxed Si₀.₅Ge₀.₅(001), the HSE06 barrier for electrons from Si₀.₅Ge₀.₅ into amorphous SiO₂, as a mean over its interfaces, is 0.82 eV (27%) under one laboratory's measurement. "}, {"for": ["75%: a dangling bond on Ge, backed by two Ge and one Si, with Si₀.₂₅Ge₀.₇₅"], "about": "Plane-wave PAW DFT, with waves that fade out about a cutoff of 510 eV and end at 561, the one k-point (¼, ¼, ¼) and 0.01 eV of Gaussian smearing. A learned potential proposed each route, and r²SCAN and HSE06 each relaxed its ends and its elastic band, unless a member's note says otherwise. The other hybrids are single points on HSE06's path, and the other functionals on r²SCAN's. Each member has its own lowest route, so the partner atoms can differ, as well as what the series changes. A route has a start and an end. Each is this route's own local minimum, with the reactants or the products side by side, and their lowest form can lie well under it. A site alone was relaxed once from the clean stack's structure, with no search for lower forms. Against 10 measured activation energies of H₂'s reaction with dangling bonds and of the H's loss, with zero-point terms, HSE06 was 0.35 eV off on average (16% of their size). That missed our marks, but beat predicting no change between like cases. The others' mean misses were: HISS 0.36 eV (17%), r²SCAN 0.39 eV (18%). At the Si and Ge of a channel, its barriers counted from H₂ in the gas were on average 0.33 eV too low (21%), and its energies to free an H atom 0.48 eV too high (18%). Some of the measured barriers count from H₂ dissolved in the oxide, which could move that first error by 0.1 eV (6%) either way. Those are all in Si, SiGe, SiC or SiO₂, and no other material's, passivant's or step's energy was checked. For SiO₂ on relaxed Si₀.₂₅Ge₀.₇₅(001), the HSE06 barrier for electrons from Si₀.₂₅Ge₀.₇₅ into amorphous SiO₂, as a mean over its interfaces, is 0.81 eV (26%) under one laboratory's measurement. On SiO₂ on relaxed Si₀.₂₅Ge₀.₇₅(001): The alloy's order has two planes of pure Ge and two of half Ge in turn, which a trend with depth will follow."}], "members": [{"member": "25%: a dangling bond on Ge, backed by three Si, with Si₀.₇₅Ge₀.₂₅", "HSE06": 0.41, "HISS": 0.49, "r²SCAN": 0.33}, {"member": "50%: a dangling bond on Ge, backed by two Si and one Ge, with Si₀.₅Ge₀.₅", "HSE06": 0.43, "HISS": 0.52, "r²SCAN": 0.35}, {"member": "75%: a dangling bond on Ge, backed by two Ge and one Si, with Si₀.₂₅Ge₀.₇₅", "HSE06": 0.44, "HISS": 0.53, "r²SCAN": 0.35}], "agreement": {"margin": 0.05, "all methods": {"on_each_member's_sign": {"agree": 3, "disagree": 0}, "on_each_pair's_order": {"agree": 0, "disagree": 0, "too_close_to_tell": 3}}, "HISS against HSE06": {"on_each_member's_sign": {"agree": 3, "disagree": 0}, "on_each_pair's_order": {"agree": 0, "disagree": 0, "too_close_to_tell": 3}, "mean_difference": 0.0867, "mean_absolute_difference_as_percent_of_the_mean_size": 20.3, "mean_absolute_difference_in_changes_between_members_as_percent_of_their_mean_size": null}, "r²SCAN against HSE06": {"on_each_member's_sign": {"agree": 3, "disagree": 0}, "on_each_pair's_order": {"agree": 0, "disagree": 0, "too_close_to_tell": 3}, "mean_difference": -0.0833, "mean_absolute_difference_as_percent_of_the_mean_size": 19.5, "mean_absolute_difference_in_changes_between_members_as_percent_of_their_mean_size": null}}}, {"quantity": "the reverse barrier, in eV", "methods_and_checks": [{"for": ["25%: a dangling bond on Ge, backed by three Si, with Si₀.₇₅Ge₀.₂₅"], "about": "Plane-wave PAW DFT, with waves that fade out about a cutoff of 510 eV and end at 561, the one k-point (¼, ¼, ¼) and 0.01 eV of Gaussian smearing. A learned potential proposed each route, and r²SCAN and HSE06 each relaxed its ends and its elastic band, unless a member's note says otherwise. The other hybrids are single points on HSE06's path, and the other functionals on r²SCAN's. Each member has its own lowest route, so the partner atoms can differ, as well as what the series changes. A route has a start and an end. Each is this route's own local minimum, with the reactants or the products side by side, and their lowest form can lie well under it. A site alone was relaxed once from the clean stack's structure, with no search for lower forms. Against 10 measured activation energies of H₂'s reaction with dangling bonds and of the H's loss, with zero-point terms, HSE06 was 0.35 eV off on average (16% of their size). That missed our marks, but beat predicting no change between like cases. The others' mean misses were: HISS 0.36 eV (17%), r²SCAN 0.39 eV (18%). At the Si and Ge of a channel, its barriers counted from H₂ in the gas were on average 0.33 eV too low (21%), and its energies to free an H atom 0.48 eV too high (18%). Some of the measured barriers count from H₂ dissolved in the oxide, which could move that first error by 0.1 eV (6%) either way. Those are all in Si, SiGe, SiC or SiO₂, and no other material's, passivant's or step's energy was checked. On SiO₂ on relaxed Si₀.₇₅Ge₀.₂₅(001): The alloy's order has two planes of pure Si and two of half Ge in turn, which a trend with depth will follow."}, {"for": ["50%: a dangling bond on Ge, backed by two Si and one Ge, with Si₀.₅Ge₀.₅"], "about": "Plane-wave PAW DFT, with waves that fade out about a cutoff of 510 eV and end at 561, the one k-point (¼, ¼, ¼) and 0.01 eV of Gaussian smearing. A learned potential proposed each route, and r²SCAN and HSE06 each relaxed its ends and its elastic band, unless a member's note says otherwise. The other hybrids are single points on HSE06's path, and the other functionals on r²SCAN's. Each member has its own lowest route, so the partner atoms can differ, as well as what the series changes. A route has a start and an end. Each is this route's own local minimum, with the reactants or the products side by side, and their lowest form can lie well under it. A site alone was relaxed once from the clean stack's structure, with no search for lower forms. Against 10 measured activation energies of H₂'s reaction with dangling bonds and of the H's loss, with zero-point terms, HSE06 was 0.35 eV off on average (16% of their size). That missed our marks, but beat predicting no change between like cases. The others' mean misses were: HISS 0.36 eV (17%), r²SCAN 0.39 eV (18%). At the Si and Ge of a channel, its barriers counted from H₂ in the gas were on average 0.33 eV too low (21%), and its energies to free an H atom 0.48 eV too high (18%). Some of the measured barriers count from H₂ dissolved in the oxide, which could move that first error by 0.1 eV (6%) either way. Those are all in Si, SiGe, SiC or SiO₂, and no other material's, passivant's or step's energy was checked. For SiO₂ on relaxed Si₀.₅Ge₀.₅(001), the HSE06 barrier for electrons from Si₀.₅Ge₀.₅ into amorphous SiO₂, as a mean over its interfaces, is 0.82 eV (27%) under one laboratory's measurement. "}, {"for": ["75%: a dangling bond on Ge, backed by two Ge and one Si, with Si₀.₂₅Ge₀.₇₅"], "about": "Plane-wave PAW DFT, with waves that fade out about a cutoff of 510 eV and end at 561, the one k-point (¼, ¼, ¼) and 0.01 eV of Gaussian smearing. A learned potential proposed each route, and r²SCAN and HSE06 each relaxed its ends and its elastic band, unless a member's note says otherwise. The other hybrids are single points on HSE06's path, and the other functionals on r²SCAN's. Each member has its own lowest route, so the partner atoms can differ, as well as what the series changes. A route has a start and an end. Each is this route's own local minimum, with the reactants or the products side by side, and their lowest form can lie well under it. A site alone was relaxed once from the clean stack's structure, with no search for lower forms. Against 10 measured activation energies of H₂'s reaction with dangling bonds and of the H's loss, with zero-point terms, HSE06 was 0.35 eV off on average (16% of their size). That missed our marks, but beat predicting no change between like cases. The others' mean misses were: HISS 0.36 eV (17%), r²SCAN 0.39 eV (18%). At the Si and Ge of a channel, its barriers counted from H₂ in the gas were on average 0.33 eV too low (21%), and its energies to free an H atom 0.48 eV too high (18%). Some of the measured barriers count from H₂ dissolved in the oxide, which could move that first error by 0.1 eV (6%) either way. Those are all in Si, SiGe, SiC or SiO₂, and no other material's, passivant's or step's energy was checked. For SiO₂ on relaxed Si₀.₂₅Ge₀.₇₅(001), the HSE06 barrier for electrons from Si₀.₂₅Ge₀.₇₅ into amorphous SiO₂, as a mean over its interfaces, is 0.81 eV (26%) under one laboratory's measurement. On SiO₂ on relaxed Si₀.₂₅Ge₀.₇₅(001): The alloy's order has two planes of pure Ge and two of half Ge in turn, which a trend with depth will follow."}], "members": [{"member": "25%: a dangling bond on Ge, backed by three Si, with Si₀.₇₅Ge₀.₂₅", "HSE06": 0.13, "HISS": 0.14, "r²SCAN": 0.24}, {"member": "50%: a dangling bond on Ge, backed by two Si and one Ge, with Si₀.₅Ge₀.₅", "HSE06": 0.2, "HISS": 0.19, "r²SCAN": 0.29}, {"member": "75%: a dangling bond on Ge, backed by two Ge and one Si, with Si₀.₂₅Ge₀.₇₅", "HSE06": 0.26, "HISS": 0.24, "r²SCAN": 0.35}], "agreement": {"margin": 0.05, "all methods": {"on_each_member's_sign": {"agree": 3, "disagree": 0}, "on_each_pair's_order": {"agree": 1, "disagree": 0, "too_close_to_tell": 2}}, "HISS against HSE06": {"on_each_member's_sign": {"agree": 3, "disagree": 0}, "on_each_pair's_order": {"agree": 1, "disagree": 0, "too_close_to_tell": 2}, "mean_difference": -0.00667, "mean_absolute_difference_as_percent_of_the_mean_size": 6.8, "mean_absolute_difference_in_changes_between_members_as_percent_of_their_mean_size": 23.1}, "r²SCAN against HSE06": {"on_each_member's_sign": {"agree": 3, "disagree": 0}, "on_each_pair's_order": {"agree": 2, "disagree": 0, "too_close_to_tell": 1}, "mean_difference": 0.0967, "mean_absolute_difference_as_percent_of_the_mean_size": 49.2, "mean_absolute_difference_in_changes_between_members_as_percent_of_their_mean_size": 15.4}}}, {"quantity": "the reaction energy, in eV", "methods_and_checks": [{"for": ["25%: a dangling bond on Ge, backed by three Si, with Si₀.₇₅Ge₀.₂₅"], "about": "Plane-wave PAW DFT, with waves that fade out about a cutoff of 510 eV and end at 561, the one k-point (¼, ¼, ¼) and 0.01 eV of Gaussian smearing. A learned potential proposed each route, and r²SCAN and HSE06 each relaxed its ends and its elastic band, unless a member's note says otherwise. The other hybrids are single points on HSE06's path, and the other functionals on r²SCAN's. Each member has its own lowest route, so the partner atoms can differ, as well as what the series changes. A route has a start and an end. Each is this route's own local minimum, with the reactants or the products side by side, and their lowest form can lie well under it. A site alone was relaxed once from the clean stack's structure, with no search for lower forms. Against 10 measured activation energies of H₂'s reaction with dangling bonds and of the H's loss, with zero-point terms, HSE06 was 0.35 eV off on average (16% of their size). That missed our marks, but beat predicting no change between like cases. The others' mean misses were: HISS 0.36 eV (17%), r²SCAN 0.39 eV (18%). At the Si and Ge of a channel, its barriers counted from H₂ in the gas were on average 0.33 eV too low (21%), and its energies to free an H atom 0.48 eV too high (18%). Some of the measured barriers count from H₂ dissolved in the oxide, which could move that first error by 0.1 eV (6%) either way. Those are all in Si, SiGe, SiC or SiO₂, and no other material's, passivant's or step's energy was checked. On SiO₂ on relaxed Si₀.₇₅Ge₀.₂₅(001): The alloy's order has two planes of pure Si and two of half Ge in turn, which a trend with depth will follow."}, {"for": ["50%: a dangling bond on Ge, backed by two Si and one Ge, with Si₀.₅Ge₀.₅"], "about": "Plane-wave PAW DFT, with waves that fade out about a cutoff of 510 eV and end at 561, the one k-point (¼, ¼, ¼) and 0.01 eV of Gaussian smearing. A learned potential proposed each route, and r²SCAN and HSE06 each relaxed its ends and its elastic band, unless a member's note says otherwise. The other hybrids are single points on HSE06's path, and the other functionals on r²SCAN's. Each member has its own lowest route, so the partner atoms can differ, as well as what the series changes. A route has a start and an end. Each is this route's own local minimum, with the reactants or the products side by side, and their lowest form can lie well under it. A site alone was relaxed once from the clean stack's structure, with no search for lower forms. Against 10 measured activation energies of H₂'s reaction with dangling bonds and of the H's loss, with zero-point terms, HSE06 was 0.35 eV off on average (16% of their size). That missed our marks, but beat predicting no change between like cases. The others' mean misses were: HISS 0.36 eV (17%), r²SCAN 0.39 eV (18%). At the Si and Ge of a channel, its barriers counted from H₂ in the gas were on average 0.33 eV too low (21%), and its energies to free an H atom 0.48 eV too high (18%). Some of the measured barriers count from H₂ dissolved in the oxide, which could move that first error by 0.1 eV (6%) either way. Those are all in Si, SiGe, SiC or SiO₂, and no other material's, passivant's or step's energy was checked. For SiO₂ on relaxed Si₀.₅Ge₀.₅(001), the HSE06 barrier for electrons from Si₀.₅Ge₀.₅ into amorphous SiO₂, as a mean over its interfaces, is 0.82 eV (27%) under one laboratory's measurement. "}, {"for": ["75%: a dangling bond on Ge, backed by two Ge and one Si, with Si₀.₂₅Ge₀.₇₅"], "about": "Plane-wave PAW DFT, with waves that fade out about a cutoff of 510 eV and end at 561, the one k-point (¼, ¼, ¼) and 0.01 eV of Gaussian smearing. A learned potential proposed each route, and r²SCAN and HSE06 each relaxed its ends and its elastic band, unless a member's note says otherwise. The other hybrids are single points on HSE06's path, and the other functionals on r²SCAN's. Each member has its own lowest route, so the partner atoms can differ, as well as what the series changes. A route has a start and an end. Each is this route's own local minimum, with the reactants or the products side by side, and their lowest form can lie well under it. A site alone was relaxed once from the clean stack's structure, with no search for lower forms. Against 10 measured activation energies of H₂'s reaction with dangling bonds and of the H's loss, with zero-point terms, HSE06 was 0.35 eV off on average (16% of their size). That missed our marks, but beat predicting no change between like cases. The others' mean misses were: HISS 0.36 eV (17%), r²SCAN 0.39 eV (18%). At the Si and Ge of a channel, its barriers counted from H₂ in the gas were on average 0.33 eV too low (21%), and its energies to free an H atom 0.48 eV too high (18%). Some of the measured barriers count from H₂ dissolved in the oxide, which could move that first error by 0.1 eV (6%) either way. Those are all in Si, SiGe, SiC or SiO₂, and no other material's, passivant's or step's energy was checked. For SiO₂ on relaxed Si₀.₂₅Ge₀.₇₅(001), the HSE06 barrier for electrons from Si₀.₂₅Ge₀.₇₅ into amorphous SiO₂, as a mean over its interfaces, is 0.81 eV (26%) under one laboratory's measurement. On SiO₂ on relaxed Si₀.₂₅Ge₀.₇₅(001): The alloy's order has two planes of pure Ge and two of half Ge in turn, which a trend with depth will follow."}], "members": [{"member": "25%: a dangling bond on Ge, backed by three Si, with Si₀.₇₅Ge₀.₂₅", "HSE06": 0.27, "HISS": 0.35, "r²SCAN": 0.09}, {"member": "50%: a dangling bond on Ge, backed by two Si and one Ge, with Si₀.₅Ge₀.₅", "HSE06": 0.23, "HISS": 0.33, "r²SCAN": 0.05}, {"member": "75%: a dangling bond on Ge, backed by two Ge and one Si, with Si₀.₂₅Ge₀.₇₅", "HSE06": 0.18, "HISS": 0.29, "r²SCAN": 0.01}], "agreement": {"margin": 0.05, "all methods": {"on_each_member's_sign": {"agree": 1, "disagree": 0, "too_close_to_tell": 2}, "on_each_pair's_order": {"agree": 1, "disagree": 0, "too_close_to_tell": 2}}, "HISS against HSE06": {"on_each_member's_sign": {"agree": 3, "disagree": 0}, "on_each_pair's_order": {"agree": 1, "disagree": 0, "too_close_to_tell": 2}, "mean_difference": 0.0967, "mean_absolute_difference_as_percent_of_the_mean_size": 42.6, "mean_absolute_difference_in_changes_between_members_as_percent_of_their_mean_size": 33.3}, "r²SCAN against HSE06": {"on_each_member's_sign": {"agree": 1, "disagree": 0, "too_close_to_tell": 2}, "on_each_pair's_order": {"agree": 1, "disagree": 0, "too_close_to_tell": 2}, "mean_difference": -0.177, "mean_absolute_difference_as_percent_of_the_mean_size": 77.9, "mean_absolute_difference_in_changes_between_members_as_percent_of_their_mean_size": 11.1}}}]}